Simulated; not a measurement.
{"material": "amorphous Hf₆₄Al₃₆ oxynitride with 48% N", "family": "amorphous high-κ oxides", "design": {"base": "Al", "second": "Hf", "second_percent": 64, "third": null, "third_percent": 0, "fourth": null, "fourth_percent": 0, "nitrogen": 48}, "nominal_atomic_percent": {"Al": 14.59, "Hf": 25.93, "N": 28.55, "O": 30.93}, "method": "The learned potential PET-MAD-S 1.6 cooled 6 melts of about 100 atoms (starting temperature 4100 to 4400 K) at 89 to 97 K/ps, with its pressure corrected to DFT's, to 45% of their starting temperature, and then to 300 K in a few ps. r²SCAN+rVV10 then relaxed each glass's atoms and volume at 0 K. Springs kept the hot anions from pairing. So fast a quench leaves more disorder than a real glass has, and the composition may really crystallise or unmix. VASP then calculated the cells in r²SCAN+rVV10 at one k-point, without spin. A cell counts as relaxed if no force is over 0.15 eV/Å. A learned potential proposes how the ions follow a strain or a field, and directions in which it slides are pinned. That can leave one cell's modulus a fifth too high. The moduli are Voigt's averages, an upper bound. Neighbours are counted within 1.32 times the cation's usual distance to its three nearest anions, and their means are over the cations. The mean bond length averages each kind of bond's median. The formation energy is from the elements' crystals and molecules, whose runs had their own cutoff and k-meshes, with no correction. The electrons' responses are plain r²SCAN's. The spectrum is of independent electrons on a finer mesh, with the empty bands raised by HSE06's shift. Tauc's line is fitted where α is 30,000 to 200,000 per cm, and no gap is given where it ends well below the cells' lowest transitions. The index is at 633 nm, from ε∞ in a finite field, with that spectrum's dispersion.", "check_against_measurements": {"summary": "Against measurements on dense films and bulk glasses of oxides and oxynitrides, this method's mean error, and its root-mean-square error in a change, were: density 1% low and 5% (45 cases); Young's modulus 18% low and 21% (29 cases); index 1% high and 3% (34 cases); dielectric constant κ 3% low and 37% (76 cases); Tauc gap 13% low and 23% (31 cases, and 1 with no value). Over amorphous materials of all sorts, they were 1% high and 2% for 50 bond lengths, and 1% high and 13% for 53 coordination numbers. No formation energy or thermal conductivity was compared.", "properties": {"density": {"bar": "met", "least_change_taken_as_resolved": "12%"}, "Young's modulus": {"bar": "missed, with an error in a change of 21% (23% among films), against a bar of 11% and 64% for predicting no change", "least_change_taken_as_resolved": "26%"}, "refractive index": {"bar": "missed, with an error in a change of 4.1% among films, against a bar of 3.5% and 19% for predicting no change", "least_change_taken_as_resolved": "7%"}, "dielectric constant κ": {"bar": "missed, with an error in a change of 37% (45% among films), against a bar of 15% and 90% for predicting no change", "least_change_taken_as_resolved": "57%"}, "Tauc gap": {"bar": "missed, with an error in a change of 23%, against a bar of 9% and 39% for predicting no change", "least_change_taken_as_resolved": "26%"}, "mean bond length": {"bar": "missed, with an error in a change of 2.7% among films, against a bar of 2% and 22% for predicting no change", "least_change_taken_as_resolved": "4%"}, "mean coordination number": {"bar": "missed, with an error in a change of 13% (15% among films), against a bar of 10% and 69% for predicting no change", "least_change_taken_as_resolved": "17%"}}}, "density_g_per_cm3": {"mean": 8.088, "standard_error": 0.077, "cells": 6}, "youngs_modulus_gpa": {"mean": 169.631, "standard_error": 3.657, "cells": 6}, "refractive_index": {"mean": 2.295, "standard_error": 0.012, "cells": 4}, "static_dielectric_constant": {"mean": 19.074, "standard_error": 0.779, "cells": 4}, "tauc_gap_ev": {"mean": 3.63, "standard_error": 0.078, "cells": 4}, "mean_coordination": {"mean": 5.295, "standard_error": 0.023, "cells": 6}, "mean_bond_length_angstrom": {"mean": 2.051, "standard_error": 0.002, "cells": 6}, "formation_energy_ev_per_atom": {"mean": -2.558, "standard_error": 0.007, "cells": 6}, "reuss_lower_bound_on_youngs_modulus_gpa": 150.808, "neighbours": {"Al": {"N": {"number": 2.0, "median_distance_angstrom": 1.874}, "O": {"number": 2.273, "median_distance_angstrom": 1.81}}, "Hf": {"N": {"number": 3.212, "median_distance_angstrom": 2.142}, "O": {"number": 2.66, "median_distance_angstrom": 2.133}}, "N": {"Al": {"number": 1.023, "median_distance_angstrom": 1.874}, "Hf": {"number": 2.913, "median_distance_angstrom": 2.142}}, "O": {"Al": {"number": 1.075, "median_distance_angstrom": 1.81}, "Hf": {"number": 2.231, "median_distance_angstrom": 2.133}}}, "spectrum": {"note": "Near and below the gap it includes the defect states that so fast a quench leaves.", "photon_energy_ev": [2.6, 3.1, 3.6, 4.1, 4.6, 5.1, 5.6, 6.1, 6.6], "epsilon_2": [0.0, 0.0, 0.033, 0.445, 1.509, 2.755, 3.942, 4.734, 5.269]}, "notes_on_the_results": {"remarks": ["HSE06's highest filled and lowest empty levels at Γ, which may be a defect's, lie 3.79, 3.46, 3.56, 3.95 eV apart in the cells. It puts the six levels on each side of the gap 0.82 eV further apart, on average, than r²SCAN does.", "Tauc's line is fitted to the cells' mean r²SCAN spectrum of independent electrons, raised by that much, where α is 30,000 to 200,000 cm⁻¹. α first reaches 10,000 cm⁻¹ at 3.85 eV and 100,000 cm⁻¹ at 4.50 eV.", "The cells' own indices are 2.328, 2.298, 2.285, 2.271, and those cells' mean density is 8.031 g/cm³."]}, "run_times": ["melt and quench on the learned potential PET-MAD-S 1.6 (with VASP's single points, to correct its pressure), 5 runs (99 to 101 atoms): 5,675 to 7,960 s each on 4 vCPUs (AMD EPYC).", "r²SCAN+rVV10 relaxation in VASP, 6 runs (99 to 101 atoms): 381 to 1,025 s each on 16 vCPUs (AMD EPYC, Intel Xeon).", "r²SCAN response to a field in VASP, 4 runs (99 to 101 atoms): 874 to 1,626 s each on 16 vCPUs (AMD EPYC, Intel Xeon).", "r²SCAN+rVV10 force constants in VASP, 4 runs (99 to 101 atoms): 406 to 815 s each on 16 vCPUs (AMD EPYC, Intel Xeon).", "r²SCAN+rVV10 elastic constants in VASP, 6 runs (99 to 101 atoms): 728 to 1,077 s each on 16 vCPUs (AMD EPYC, Intel Xeon).", "HSE06 levels in VASP, 4 runs (99 to 101 atoms): 244 to 270 s each on 16 vCPUs (AMD EPYC, Intel Xeon).", "r²SCAN optical spectrum in VASP, 4 runs (99 to 101 atoms): 727 to 981 s each on 16 vCPUs (AMD EPYC).", "melt and quench on the learned potential PET-MAD-S 1.6 (99 atoms): 4,198 s on 4 vCPUs (Intel Xeon)."]}